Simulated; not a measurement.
{"formula": "Al2O3", "space_group": "R-3c", "property": "an insulator's onset of absorption, refractive index and limiting solar efficiency", "method": {"name": "an absorption spectrum, starting from the crystal as relaxed in r²SCAN", "program": "dft", "settings": {"gap": "G0W0", "wavelength": 589, "thickness": 500}, "run_in": "r²SCAN", "by_quantity": ["optical gap: r²SCAN with independent particles and G₀W₀'s gap, where absorption reaches 1 per μm", "band gap: G₀W₀ from r²SCAN", "birefringence: r²SCAN with independent particles and G₀W₀'s gap, at 589 nm; in size", "birefringence: r²SCAN with independent particles and G₀W₀'s gap, at long wavelengths; in size", "electronic permittivity: r²SCAN with independent particles and G₀W₀'s gap; a mean over directions", "refractive index: r²SCAN with independent particles and G₀W₀'s gap, at 589 nm; a mean over directions", "refractive index: r²SCAN with independent particles and G₀W₀'s gap, at long wavelengths; a mean over directions"], "in_general": "Direct transitions are summed as independent particles, usually on r²SCAN's bands, and all are moved by one shift, to the chosen method's least direct gap. Excitons, local fields, phonons and spin–orbit coupling are left out. Abbe numbers are typically a quarter too high, and absorption near the edge is often only half the measured. The DFT code gives the shifted dielectric function and the gap's transitions, from few k-points, since it interpolates by k·p theory. Our own scripts work out the absorption, indices, Kane energy and a film's limiting efficiency under NREL's ASTM G173 spectrum.", "caveats": ["A shift to G₀W₀'s gap, with no excitons to draw the absorption back down, tends to make the index and its dispersion too low, most where the gap is wide."]}, "notes": ["A shift to G₀W₀'s gap, with no excitons to draw the absorption back down, tends to make the index and its dispersion too low, most where the gap is wide. Our tests of the index and the Abbe number were with HSE06's gap."], "structure": {"cell": {"a": 4.759, "c": 12.995}, "sites": [["Al", "12c", 0, 0, 0.1481], ["O", "18e", 0.3064, 0, 0.25]], "relaxed_in": "r²SCAN", "starting_structure": "a measured one from the Crystallography Open Database"}, "values": {"photon_energy_at_which_absorption_reaches_1_per_μm_in_eV": 9.67, "height_of_the_onset_of_absorption_above_the_band_gap_in_eV": 0.03, "Kane_energy_of_the_transition_across_the_least_direct_gap_in_eV": 4.58, "spread_of_the_onset_of_absorption_between_polarisations_in_eV": 0.04, "absorption_coefficient_at_589_nm_in_per_μm": 0, "limiting_solar_efficiency_of_a_film_500_nm_thick_in_%": 0, "refractive_index_at_589_nm": 1.67, "refractive_index_at_589_nm_if_that_lies_below_the_direct_gap": 1.67, "long-wave_refractive_index_by_independent_particles": 1.66, "electronic_permittivity_by_independent_particles": 2.75, "birefringence_at_589_nm": 0.009, "birefringence_at_589_nm_if_that_lies_below_the_direct_gap": 0.009, "long-wave_birefringence_by_independent_particles": 0.009, "Abbe_number": 118.5, "band_gap_by_G₀W₀_to_which_the_spectrum_is_moved_in_eV": 9.64}, "notes_on_the_results": {"notes": ["Optical spectrum by independent particles, in the DFT code with r²SCAN, without excitons, local fields, phonons or spin–orbit coupling. Every transition is moved up by 2.51 eV, which makes the least direct gap the same as in G₀W₀ from r²SCAN, 9.64 eV. That is also its band gap.", "The transition across r²SCAN's least direct gap, at Γ, is allowed: its Kane energy 2|p|²/m is 4.58 eV, as a mean over polarisations (0.00 across c and 14 along c). Another strong one lies only 0.05 eV higher, and isn't counted.", "Averaged over polarisations, absorption reaches 1 per μm (10⁴ cm⁻¹) at 9.67 eV, which is 0.03 eV above the band gap of 9.64 eV, and 10 per μm at 10.05 eV. At 589 nm (2.10 eV) there is none.", "The polarisations' onsets lie close together: their spread, from where one reaches 1 per μm to where all do, is 0.04 eV.", "Up to 17 eV, the mean ε₂ has a peak of 5.3 at 14.9 eV.", "With the ions held, the mean permittivity is 2.75 in the static limit, for a long-wave index of 1.66 and a birefringence of 0.009. At 589 nm the mean refractive index is 1.67 (1.67 across c and 1.66 along c), with a birefringence of 0.009. The mean index rises by 0.0056 from 656 to 486 nm, for an Abbe number of 118.5.", "So wide a gap takes little sunlight: a film 500 nm thick would have a limiting efficiency of 0.0%."]}, "run_times": {"this_calculation": ["G₀W₀@r²SCAN quasiparticle energies with their ground state, 5 runs (10 atoms): from 16 s (2×2×2 k-mesh, 217 bands, 100 eV screening cutoff) to 5.2 min (2×2×2 k-mesh, 849 bands, 260 eV screening cutoff) on 4 vCPUs (Intel Xeon), summing to 11 min.", "G₀W₀@r²SCAN quasiparticle energies with their ground state (10 atoms, 2×2×2 k-mesh, 1,583 bands, 400 eV screening cutoff): 7.6 min on 16 vCPUs (Intel Xeon).", "r²SCAN single point with band energies (10 atoms, 100 k-points, bands at 14 k-points): 3 s on 4 vCPUs (Intel Xeon).", "r²SCAN single point with independent-particle optics, 2 runs (10 atoms, 6×6×6 k-mesh): 4 s (1 k-point for the optics, 19 empty bands) and 5.9 min (26 empty bands) on 4 vCPUs (Intel Xeon).", "Together these used 3.1 vCPU-hours."]}}